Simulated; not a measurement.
{"conductor": "Mo (bcc)", "grain_boundary": "asymmetric 35.4° boundary (1 -4 1)/(-11 -4 5) (Σ27)", "guest": "C", "series": ["One C atom in each repeat of the asymmetric 35.4° boundary (1 -4 1)/(-11 -4 5) (Σ27) of Mo (bcc)"], "method_of_the_energies": "Plane-wave PAW DFT in our DFT code, at 0 K, without vibrations or spin–orbit coupling. The periodic cell has 250 atoms, and two boundaries about 16 Å apart, which an inversion makes alike. r²SCAN relaxed its atoms (to 0.015 eV/Å, on a coarser mesh, and without the program's test for saddles) and its third vector. The energies are single points on a mesh of 16 k-points in the whole zone, in a single layer along the normal, with a Gaussian smearing of 0.15 eV extrapolated to none, and with the search for lower electronic states on. Those in PBEsol and RPBE are on r²SCAN's structures, scaled evenly to each method's own bulk volume. The plane waves fade out smoothly around 540 eV in r²SCAN, 510 eV in PBEsol and 510 eV in RPBE. The segregation energy is the cost of moving the guest to the boundary from the perfect crystal, so a negative one favours the boundary. In the perfect crystal the guest has the lowest of 2 forms that r²SCAN relaxed, in holes that a learned potential proposed or in an atom's place. That cell is fixed, and has 144 sites and 64 k-points. Any of the host's atoms that are gained or lost count at the bulk's energy. The clean boundary has the same cutoffs and k-points.", "method_of_the_resistance": "Landauer transmission at zero bias between two semi-infinite perfect crystals, from plane-wave PAW DFT in our DFT code, in r²SCAN, PBEsol and LAK (the meta-GGA of Lebeda, Aschebrock and Kümmel), all on one structure. The junction's potential comes from a slab of 367 atoms, with about 15 Å or more of each crystal, k-points that span 38 Å or more, a Gaussian smearing of 0.1 eV and no search for lower electronic states. Each crystal's potential comes from a bulk run of its own. The plane waves fade out smoothly around 540 eV in r²SCAN, 510 eV in PBEsol and 570 eV in LAK. The conductance per area, G, is averaged over the electrons' energies at 300 K, with the atoms at rest, and is summed over 42 inequivalent k-points in r²SCAN, on a fixed mesh of 10×8. With G₁ and G₂ the perfect crystals' ballistic conductances, the specific resistance is 1/G − (1/G₁ + 1/G₂)/2, a formula that takes the arriving electrons' directions to be randomised. 1 fΩ m² is 10⁻¹⁵ Ω m². The junction is one boundary of the periodic cell, cut midway to the next on each side, and not relaxed again. The program's second, refined self-consistent run was left out.", "structure_found_by": "The clean boundary is the lowest that r²SCAN relaxed after a search on learned potentials. The learned potential PET-MAD relaxed one C atom in each of 211 of the boundary's holes, which gave 67 unlike sites that lie within 4 Å of its plane and beside a disturbed atom. This series takes that potential's three lowest, and others spread evenly over its ranks. This one was number 3 from the lowest, and r²SCAN relaxed it, with no annealing. The guests repeat with the cell.", "tests": "For three lone O and C atoms at such boundaries in Ru and Cu, finer meshes at the boundary changed the segregation energy by at most 0.025 eV (2.5%). A finer sum over k-points, with 15 Å of each crystal in place of 11, changed the added resistance by at most 3% of itself. Thicker grains weren't tested with a guest. Without one, grains about 1.7 times as thick changed the resistance by 7% in MoSi2, by 4% in Cu and by under 2% in seven other conductors. On 15 ordered grain boundaries in 11 conductors, 25 Å of each crystal in the slab changed the resistance by at most 0.5%. As a second code, SIESTA with TBtrans repeated 21 of our smaller general boundaries and faults in PBEsol, on the same structures and by the same formula. Of those, 9 had guests, and all were drawn at random. Our DFT code's whole resistance differed from SIESTA's by a median 0.9%, and by at most 19%.", "lab_check": "We found no usable measurement of what a known amount of an impurity adds to a boundary's resistance. On elemental metals' clean boundaries this method missed its lab check, as in earlier studies, since real polycrystals resisted up to several times as much. These energies haven't been compared with measurements.", "geometry": {"chosen": "At random, from the boundaries with unlike planes on the two sides that fit a small periodic cell, are turned by over 15° and lie over 10° from a symmetric one, leaving out those near Σ3 to Σ11. It stands for a general boundary, but isn't a draw from a real film's.", "lower grain": {"plane": "(1 -4 1)", "along_x": "[-1 -1 -3]"}, "upper grain": {"plane": "(-11 -4 5)", "along_x": "[-1 -1 -3]"}, "disorientation_deg": 35.4, "that_smallest_equivalent_rotation's_axis_from_the_boundary's_normal_deg": 18, "sigma": 27, "largest_strain_of_either_grain_in_the_plane_percent": 0.0, "r²SCAN_lattice_constants_A": [3.151, 3.151, 3.151]}, "guests_per_nm2": 0.79, "segregation_energy_eV": {"r²SCAN": -2.38, "PBEsol": -2.41, "RPBE": -2.15}, "resistance": {"r²SCAN": {"specific_resistance_fOhm_m2": 0.957, "conductance_per_fOhm_m2": 0.5629, "perfect_crystal's_ballistic_conductance_per_fOhm_m2": {"lower grain": 1.23, "upper grain": 1.21}, "percent_of_channels_reflected": {"lower grain": 54.2, "upper grain": 53.5}, "percent_that_must_reflect_for_want_of_a_channel_at_the_same_wavevector_of_this_cell": {"lower grain": 3.0, "upper grain": 2.0}, "change_in_the_resistance_on_every_other_k_point_percent": -0.2}, "PBEsol": {"specific_resistance_fOhm_m2": 0.916, "conductance_per_fOhm_m2": 0.585, "perfect_crystal's_ballistic_conductance_per_fOhm_m2": {"lower grain": 1.27, "upper grain": 1.25}, "percent_of_channels_reflected": {"lower grain": 53.9, "upper grain": 53.2}, "percent_that_must_reflect_for_want_of_a_channel_at_the_same_wavevector_of_this_cell": {"lower grain": 3.0, "upper grain": 2.0}, "change_in_the_resistance_on_every_other_k_point_percent": 0.3}, "LAK": {"specific_resistance_fOhm_m2": 1.01, "conductance_per_fOhm_m2": 0.5367, "perfect_crystal's_ballistic_conductance_per_fOhm_m2": {"lower grain": 1.19, "upper grain": 1.16}, "percent_of_channels_reflected": {"lower grain": 54.7, "upper grain": 53.9}, "percent_that_must_reflect_for_want_of_a_channel_at_the_same_wavevector_of_this_cell": {"lower grain": 4.0, "upper grain": 2.0}, "change_in_the_resistance_on_every_other_k_point_percent": -0.9}}, "its_range_across_methods_as_percent_of_their_mean": 10.1, "resistivity_that_one_such_boundary_across_a_line_every_10_nm_would_add_uOhm_cm": {"r²SCAN": 9.57, "PBEsol": 9.16, "LAK": 10.1}, "the_clean_boundary": {"r²SCAN_energy_J_m2": 2.17, "specific_resistance_fOhm_m2": {"r²SCAN": 0.944, "PBEsol": 0.908, "LAK": 0.996}}, "added_resistance": {"fOhm_m2": {"r²SCAN": 0.012, "PBEsol": 0.007, "LAK": 0.016}, "as_percent_of_the_clean": {"r²SCAN": 1.3, "PBEsol": 0.8, "LAK": 1.6}, "agreement": "It's within our margin of 1.5% in some of the methods.", "fOhm_m2_on_every_other_k_point": {"r²SCAN": 0.011, "PBEsol": 0.008, "LAK": 0.013}}, "the_boundary": {"about": "In r²SCAN, against the perfect crystal with as many atoms. An atom is disturbed if its dozen or so nearest neighbours lie, as a root mean square, over 0.27 Å from their places on either side. Those counts, the distances and the holes are of the host's atoms alone. A guest's neighbours reach to 1.25 times its shortest bond to another element, allowing for the atoms' sizes.", "guests": [{"height_over_the_boundary's_plane_A": -0.3, "neighbours_A": [["Mo", 2.15], ["Mo", 2.17], ["Mo", 2.25], ["Mo", 2.28], ["Mo", 2.29], ["Mo", 2.34], ["Mo", 2.56]], "Voronoi_volume_A3": 11.2, "Bader_charge_e": -1.45}], "the_guest_in_the_bulk": {"sort": "an added atom", "neighbours_A": [["Mo", 1.95], ["Mo", 1.95], ["Mo", 2.18], ["Mo", 2.18], ["Mo", 2.18], ["Mo", 2.18]], "Voronoi_volume_A3": 9.2, "Bader_charge_e": -1.56}, "farthest_that_a_host_atom_moved_A": 0.26, "with_the_guests": {"repeat's_area_A2": 126.3, "excess_volume_A3_per_A2": 0.24, "disturbed_atoms_per_nm2": 28.5, "thickness_of_their_layer_A": 4.8, "change_in_pairs_within_3.8_A_per_nm2": {"Mo–Mo": -7.1}, "shortest_distances_A": {"Mo–Mo": {"here": 2.42, "in_the_bulk": 2.73}}, "roomiest_hole's_distance_to_its_atoms_A": {"here": 2.26, "in_the_bulk": 1.76}}, "clean": {"repeat's_area_A2": 126.3, "excess_volume_A3_per_A2": 0.23, "disturbed_atoms_per_nm2": 28.5, "thickness_of_their_layer_A": 4.8, "change_in_pairs_within_3.8_A_per_nm2": {"Mo–Mo": -9.5}, "shortest_distances_A": {"Mo–Mo": {"here": 2.41, "in_the_bulk": 2.73}}, "roomiest_hole's_distance_to_its_atoms_A": {"here": 2.3, "in_the_bulk": 1.76}}}, "structure": {"repeat_in_the_plane_A": [[10.4499, 0.0, 0.0], [0.475, 12.0915, 0.0]], "lower_crystal": {"fills_the_heights_below_A": 0.0, "vectors_A": [[-1.9, -4.0305, 0.0], [5.225, 0.0, 0.0], [-2.85, -1.1196, 0.7426]], "atoms_A": [["Mo", 2.612, 8.621, -0.371]]}, "atoms_between_A": [["Mo", 8.322, 3.478, 0.329], ["Mo", 3.095, 3.477, 0.336], ["Mo", 6.886, 11.528, 0.376], ["Mo", 1.662, 11.531, 0.378], ["Mo", 10.202, 7.498, 0.393], ["Mo", 4.983, 7.495, 0.4], ["Mo", 5.471, 2.353, 1.085], ["Mo", 0.248, 2.355, 1.091], ["Mo", 7.355, 6.385, 1.135], ["Mo", 2.131, 6.385, 1.137], ["Mo", 9.259, 10.402, 1.152], ["Mo", 4.035, 10.398, 1.156], ["Mo", 7.838, 1.23, 1.818], ["Mo", 2.618, 1.233, 1.824], ["Mo", 4.502, 5.267, 1.839], ["Mo", 9.726, 5.27, 1.842], ["Mo", 1.172, 9.284, 1.896], ["Mo", 6.399, 9.282, 1.9], ["Mo", 6.88, 4.157, 2.539], ["Mo", 1.661, 4.158, 2.562], ["Mo", 10.223, 0.107, 2.591], ["Mo", 4.992, 0.11, 2.596], ["Mo", 8.764, 8.166, 2.651], ["Mo", 3.541, 8.166, 2.651], ["Mo", 9.272, 3.033, 3.275], ["Mo", 4.043, 3.047, 3.295], ["Mo", 7.839, 11.07, 3.343], ["Mo", 2.612, 11.072, 3.351], ["Mo", 0.674, 7.062, 3.37], ["Mo", 5.895, 7.049, 3.381], ["Mo", 6.473, 1.899, 4.015], ["Mo", 1.26, 1.909, 4.027], ["Mo", 8.272, 5.956, 4.106], ["Mo", 3.035, 5.95, 4.11], ["Mo", 10.215, 9.936, 4.132], ["Mo", 4.992, 9.93, 4.139], ["Mo", 8.818, 0.788, 4.748], ["Mo", 3.599, 0.798, 4.761], ["Mo", 10.609, 4.84, 4.792], ["Mo", 5.384, 4.826, 4.793], ["Mo", 2.094, 8.805, 4.9], ["Mo", 7.305, 8.79, 4.907], ["Mo", 7.827, 3.83, 5.418], ["Mo", 2.604, 3.857, 5.508], ["Mo", 6.482, 11.76, 5.529], ["Mo", 1.25, 11.775, 5.53], ["Mo", 9.658, 7.677, 5.684], ["Mo", 4.424, 7.644, 5.697], ["Mo", 10.382, 2.577, 6.094], ["Mo", 5.17, 2.547, 6.11], ["Mo", 8.718, 10.531, 6.251], ["Mo", 3.493, 10.521, 6.255], ["Mo", 1.401, 6.435, 6.384], ["Mo", 6.616, 6.382, 6.411], ["C", 0.664, 4.507, 7.049], ["Mo", 7.889, 2.052, 7.102], ["Mo", 2.686, 2.026, 7.139], ["Mo", 6.064, 9.632, 7.277], ["Mo", 0.858, 9.614, 7.285], ["Mo", 9.097, 5.147, 7.403], ["Mo", 4.442, 0.1, 7.545], ["Mo", 9.679, 0.132, 7.546], ["Mo", 4.158, 5.077, 7.635], ["Mo", 8.05, 7.858, 7.777], ["Mo", 2.867, 7.803, 7.8], ["Mo", 5.356, 2.836, 8.501], ["Mo", 0.16, 2.877, 8.512], ["Mo", 6.784, 0.333, 8.579], ["Mo", 1.558, 0.32, 8.59], ["Mo", 10.335, 7.809, 8.895], ["Mo", 5.131, 7.836, 8.917], ["Mo", 8.747, 10.25, 8.925], ["Mo", 3.512, 10.228, 8.937], ["Mo", 1.262, 5.477, 9.035], ["Mo", 6.483, 5.559, 9.109], ["Mo", 7.828, 3.288, 9.496], ["Mo", 2.606, 3.259, 9.547], ["Mo", 3.955, 0.966, 9.902], ["Mo", 9.176, 0.982, 9.904], ["Mo", 0.676, 10.693, 10.041], ["Mo", 5.906, 10.701, 10.046], ["Mo", 2.116, 8.389, 10.262], ["Mo", 7.354, 8.413, 10.271], ["Mo", 8.827, 6.118, 10.367], ["Mo", 3.58, 6.112, 10.382], ["Mo", 4.966, 3.848, 10.77], ["Mo", 10.184, 3.842, 10.802], ["Mo", 1.128, 1.46, 11.063], ["Mo", 6.358, 1.469, 11.067], ["Mo", 8.264, 11.25, 11.317], ["Mo", 3.038, 11.239, 11.32], ["Mo", 9.726, 8.915, 11.5], ["Mo", 4.502, 8.914, 11.506], ["Mo", 5.94, 6.628, 11.694], ["Mo", 0.705, 6.628, 11.697], ["Mo", 7.337, 4.34, 11.957], ["Mo", 2.112, 4.341, 11.96], ["Mo", 8.74, 2.021, 12.273], ["Mo", 3.52, 2.019, 12.274], ["Mo", 5.421, 11.762, 12.531], ["Mo", 10.645, 11.76, 12.53], ["Mo", 1.637, 9.448, 12.75], ["Mo", 6.865, 9.45, 12.753], ["Mo", 3.076, 7.141, 12.951], ["Mo", 8.299, 7.143, 12.953], ["Mo", 4.488, 4.867, 13.205], ["Mo", 9.713, 4.864, 13.209], ["Mo", 5.897, 2.541, 13.483], ["Mo", 0.675, 2.537, 13.487], ["Mo", 7.328, 0.209, 13.754], ["Mo", 2.103, 0.206, 13.756], ["Mo", 9.238, 9.969, 13.995], ["Mo", 4.013, 9.969, 13.996], ["Mo", 10.666, 7.669, 14.222], ["Mo", 5.441, 7.67, 14.224], ["Mo", 6.859, 5.375, 14.447], ["Mo", 1.636, 5.376, 14.448], ["Mo", 3.052, 3.069, 14.706], ["Mo", 8.277, 3.069, 14.709], ["Mo", 9.705, 0.733, 14.975], ["Mo", 4.48, 0.735, 14.975], ["Mo", 6.391, 10.501, 15.232], ["Mo", 1.165, 10.498, 15.232], ["Mo", 2.585, 8.191, 15.471], ["Mo", 7.811, 8.19, 15.473]], "upper_crystal": {"fills_the_heights_above_A": 15.588, "vectors_A": [[-5.225, 0.0, 0.0], [-0.475, -12.0915, 0.0], [1.425, -2.3138, 0.2475]], "atoms_A": [["Mo", 7.81, 8.201, 15.464]]}}, "run_times": ["relaxations of the guest in the boundary's holes, on the learned potential PET-MAD (250 atoms): 528 s on 32 vCPUs (AMD EPYC).", "r²SCAN relaxation of the boundary with its guest, in our DFT code (250 atoms): 22 s on one H200.", "r²SCAN single points of the grains' perfect crystals, in our DFT code, 2 runs (1 atoms): 8 to 16 s each on one H200.", "r²SCAN relaxation of the clean boundary, in our DFT code (248 atoms): 13 s on one H200.", "relaxations of the guest in the perfect crystal's holes, on the learned potential PET-MAD (145 atoms): 44 s on 32 vCPUs (AMD EPYC).", "r²SCAN relaxation of the guest in the perfect crystal, in our DFT code, 2 runs (144 to 145 atoms): 14 to 24 s each on one H200.", "r²SCAN single point of the perfect supercell, in our DFT code, 2 runs (144 atoms): 8 to 79 s each on one H200.", "r²SCAN single point of the guest in the perfect crystal, in our DFT code (145 atoms): 89 s on one H200.", "PBEsol relaxation of the bulk, in our DFT code (1 atoms): 7 s on 16 vCPUs (AMD EPYC).", "PBEsol single point of the guest in the perfect crystal, in our DFT code (145 atoms): 55 s on one H200.", "PBEsol single point of the perfect supercell, in our DFT code (144 atoms): 38 s on one H200.", "RPBE relaxation of the bulk, in our DFT code (1 atoms): 9 s on 16 vCPUs (AMD EPYC).", "RPBE single point of the guest in the perfect crystal, in our DFT code (145 atoms): 60 s on one H100.", "RPBE single point of the perfect supercell, in our DFT code (144 atoms): 38 s on one H200.", "r²SCAN single point of the bicrystal with its guests, in our DFT code (250 atoms): 192 s on one H200.", "PBEsol single point of the bicrystal with its guests, in our DFT code (250 atoms): 94 s on one H200.", "PBEsol single points of the grains' perfect crystals, in our DFT code (1 atoms): 12 s on one H200.", "RPBE single point of the bicrystal with its guests, in our DFT code (250 atoms): 97 s on one H200.", "RPBE single points of the grains' perfect crystals, in our DFT code (1 atoms): 26 s on one H200.", "r²SCAN single point of the bicrystal, in our DFT code (248 atoms): 186 s on one H200.", "PBEsol single point of the bicrystal, in our DFT code (248 atoms): 91 s on one H200.", "RPBE single point of the bicrystal, in our DFT code (248 atoms): 102 s on one H200.", "r²SCAN transmission in our DFT code, 2 runs (366 to 367 atoms): 341 to 356 s each on one H200.", "PBEsol transmission in our DFT code, 2 runs (366 to 367 atoms): 312 to 330 s each on one H200.", "LAK transmission in our DFT code (367 atoms): 729 s on one H100.", "LAK transmission in our DFT code (366 atoms): 398 s on one H200.", "r²SCAN relaxation of the boundary with its guests taken out again, in our DFT code (248 atoms): 22 s on one H200."]}